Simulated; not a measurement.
{"formula": "Ca3SiO5", "space_group": "R3m", "property": "Seebeck coefficient against doping and temperature", "of": {"carriers": "electrons"}, "method": {"name": "Boltzmann equation at a constant relaxation time, on HSE06's bands with spin–orbit coupling, as our own script fitted them to its levels and r²SCAN's", "program": "The DFT code and BoltzTraP2 26.3.1", "known_error": "In our only tests with gaps over 1 eV in r²SCAN, on three oxides and TiCoSb, whose gaps reach 2.2 eV, it fell short of all 14 measured coefficients, typically by a third. Our checks add no k-points between the lines that a note describes, so a value can occasionally be off by several times what they show, above all where many bands cross near an edge, as in a supercell."}, "notes": ["Each mass is that of one parabolic band with as many electrons and the same conductivity or Seebeck coefficient.", "The values without an axis are for grains of all orientations side by side.", "While one sign of carrier conducts, the coefficient depends on how the relaxation time changes with energy, and not on its length. The second set of values has scattering in proportion to the density of states, which in doped crystals missed measurements by more, nearly always falling short, and sometimes had the wrong sign.", "The highest power factor is sought among the dopings of 10¹⁷ to 10²¹ per cm³ that give the coefficient the carriers' own sign, and leave the Fermi level within 0.5 eV of the gap.", "Doping only moves the Fermi level in the static crystal's bands, which is crude at 10²¹ per cm³. Phonon drag and polarons are left out, and whether the crystal can be so doped or so heated isn't calculated.", "The remaining notes are on the crystal's structure and ground state.", "The gap in r²SCAN is typically 20 to 30% too narrow, by our tests."], "caution": "Some of these results are doubtful; see the notes after them.", "structure": {"cell": {"a": 7.028, "c": 25.459}, "sites": [["Ca", "9b", 0.158, 0.842, 0], ["Ca", "9b", 0.1745, 0.8255, 0.5463], ["Ca", "9b", 0.1749, 0.8251, 0.7792], ["Si", "3a", 0, 0, 0.2274], ["Si", "3a", 0, 0, 0.4492], ["Si", "3a", 0, 0, 0.6609], ["O", "3a", 0, 0, 0.0656], ["O", "3a", 0, 0, 0.2909], ["O", "3a", 0, 0, 0.3862], ["O", "3a", 0, 0, 0.5955], ["O", "3a", 0, 0, 0.8141], ["O", "3a", 0, 0, 0.9413], ["O", "9b", 0.1256, 0.8744, 0.6833], ["O", "9b", 0.2061, 0.7939, 0.8747], ["O", "9b", 0.2084, 0.7916, 0.1393]], "relaxed_in": "r²SCAN", "starting_structure": "a calculated one from the Materials Project"}, "values": {"net_doping_per_cm3": [1e+18, 1e+19, 1e+20, 1e+21], "seebeck_coefficient_microvolt_per_K": {"300 K": [-404, -214, -69, null], "600 K": [-495, -299, -126, null], "900 K": [-549, -352, -168, null]}, "seebeck_coefficient_with_scattering_by_density_of_states_microvolt_per_K": {"300 K": [-358, -172, -42, null], "600 K": [-445, -251, -85, null], "900 K": [-496, -300, -120, null]}, "seebeck_coefficient_by_axis_microvolt_per_K": {"a": {"300 K": [-404, -214, -69, null], "600 K": [-496, -300, -126, null], "900 K": [-550, -353, -170, null]}, "c": {"300 K": [-404, -213, -68, null], "600 K": [-494, -298, -124, null], "900 K": [-546, -349, -163, null]}}, "conductivity_over_relaxation_time_1e18_per_ohm_m_s": {"300 K": [0.055, 0.55, 5.1, null], "600 K": [0.053, 0.52, 5.0, null], "900 K": [0.05, 0.5, 4.8, null]}, "conductivity_over_relaxation_time_by_axis_1e18_per_ohm_m_s": {"a": {"300 K": [0.056, 0.55, 5.2, null], "600 K": [0.053, 0.53, 5.1, null], "900 K": [0.051, 0.51, 4.9, null]}, "c": {"300 K": [0.054, 0.53, 5.0, null], "600 K": [0.051, 0.51, 4.8, null], "900 K": [0.048, 0.48, 4.6, null]}}, "fermi_level_above_the_conduction_band_bottom_eV": {"300 K": [-0.06, 0.01, 0.15, null], "600 K": [-0.17, -0.04, 0.13, null], "900 K": [-0.3, -0.12, 0.1, null]}, "conductivity_mass_in_electron_masses": {"300 K": [0.51, 0.52, 0.55, null], "600 K": [0.54, 0.54, 0.57, null], "900 K": [0.56, 0.56, 0.59, null]}, "seebeck_mass_in_electron_masses": {"300 K": [0.5, 0.5, 0.51, null], "600 K": [0.51, 0.51, 0.51, null], "900 K": [0.51, 0.51, 0.52, null]}, "highest_power_factor_over_relaxation_time_1e10_W_per_m_K2_s": {"300 K": 2.9, "600 K": 7.9, "900 K": 14}, "doping_at_that_power_factor_per_cm3": {"300 K": 3e+19, "600 K": 8e+19, "900 K": 1e+20}, "seebeck_coefficient_at_that_power_factor_microvolt_per_K": {"300 K": -133, "600 K": -138, "900 K": -141}, "gap_of_these_bands_eV": 5.28}, "ground_state": {"method": "r²SCAN", "program": "dft", "energy_above_hull_meV_per_atom": 60, "magnetic_order": "none"}, "notes_on_the_results": {"notes": ["The bands are r²SCAN's, corrected by a fit to HSE06's own levels at 34 k-points. Near the edges the fit misses a point that is left out of it by about 2 meV, on average.", "The bands have a gap of 5.28 eV, against a gap of 4.29 eV in r²SCAN with spin–orbit coupling.", "Within 0.3 eV of their bottom, the conduction bands have minima at Γ (one valley).", "The sums count the calculated bands' states within 1.2 eV of the band edges, with BoltzTraP2's limit on the Fermi function's argument (fd._FD_XMAX) set to 60. For the second set, our script finds the mean squared velocity at each energy in bins of 0.005 meV, on up to eight randomly shifted k-meshes.", "BoltzTraP2 interpolated the bands from 264 k-points that symmetry leaves distinct, and misses further points near the edges by about 1 meV. The crystal's lattice planes lie up to 8.5 Å apart, so each k-point near a band edge was put on a line of 16 across the zone, at right angles to those planes. As a check, the sums were repeated with lines of half as many, and with a Fourier series that is smoother from one line to the next, each time with other random shifts. That changes the given tables of Seebeck coefficients and conductivities by 1% or less, with a coefficient's size taken as at least 86 μV/K and at most 500.", "A null Seebeck coefficient at one doping is where the Fermi level would lie over 0.5 eV beyond the gap, which wasn't calculated.", "The remaining notes are on the crystal's structure and ground state.", "Another structure of this formula, one from the Materials Project in space group P-1, lies 44 meV per atom below the crystal."]}, "run_times": {"this_property": ["r²SCAN+SOC single point with band energies, 7 runs (27 atoms, 36 k-points): from 25 s (bands at 3 k-points) to 4.1 min (bands at 76 k-points) on 16 vCPUs, summing to 15 min.", "Gaussian-process model of a hybrid's correction to the bands, 3 runs: 2 s each on 4 vCPUs, summing to 6 s.", "HSE06+SOC single point with band energies, 5 runs (27 atoms, 16 k-points, bands at 6 k-points, light settings): 2.6 to 4.4 min each on 32 vCPUs, summing to 16 min.", "BoltzTraP2, band interpolation and Boltzmann transport, 3 runs (27 atoms, 32 bands): from 31 s (264 irreducible k-points) to 36 s (136 irreducible k-points) on 4 vCPUs (Intel Xeon), summing to 99 s.", "BoltzTraP2, band interpolation and search for valleys (27 atoms, 32 bands, 41 irreducible k-points): 3 s on 4 vCPUs (Intel Xeon).", "Together these used 13 vCPU-hours."]}}